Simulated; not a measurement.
{"formula": "Ba4Se3S", "space_group": "R-3m", "property": "spin–orbit splittings at the band edges", "method": {"name": "r²SCAN with spin–orbit coupling", "program": "dft", "known_error": "In our tests on 11 semiconductors with no atom heavier than tellurium, r²SCAN's split-off energies were typically 5% under the measured ones (in Carrier and Wei, arXiv:cond-mat/0403409), while its gaps are usually too narrow, and its spin splittings have had only one test against measurement (Sakano et al., arXiv:1205.3005)."}, "notes": ["The bands, and so the gap, were made self-consistent with spin–orbit coupling, with no atom moved.", "The crystal has an inversion, which with time reversal keeps every level twofold, so no band's spins are split.", "Coordinates of k are in the reciprocal axes of the conventional cell.", "The remaining notes are on the crystal's structure and ground state.", "The gap in r²SCAN+rVV10 is typically 20 to 30% too narrow, by our tests."], "values": {"r²SCAN_gap_without_the_coupling_eV": 2.37, "r²SCAN_gap_with_the_coupling_eV": 2.25, "valence_top_at": "Γ", "conduction_bottom_at": "zone-boundary point k = (0, 0.5, 1)", "valence_split_off_energy_eV": 0.36, "valence_spin_splitting_meV": 0, "valence_spin_splitting_coefficient_α_eV_Å": 0, "conduction_spin_splitting_meV": 0, "conduction_spin_splitting_coefficient_α_eV_Å": 0}, "structure": {"cell": {"a": 4.633, "c": 45.418}, "sites": [["Ba", "6c", 0, 0, 0.127], ["Ba", "6c", 0, 0, 0.3757], ["Se", "3a", 0, 0, 0], ["Se", "6c", 0, 0, 0.2487], ["S", "3b", 0, 0, 0.5]], "relaxed_in": "r²SCAN+rVV10", "starting_structure": "a guess, made by putting other elements into another crystal's structure, and relaxing or resizing it with learned potentials"}, "ground_state": {"method": "r²SCAN+rVV10", "program": "dft", "energy_above_hull_meV_per_atom": 3, "magnetic_order": "none"}, "notes_on_the_results": {"notes": ["Without the coupling, the valence edge at Γ has three levels within 35 meV. With it, the second pair of levels there lies 28 meV lower than the first, and the third 376 meV lower. That fits one threefold level which the crystal field has split, with a split-off energy of 361 meV, though the levels' orbitals weren't examined.", "Without the coupling, the conduction edge isn't a threefold level that lies clear of the other bands, so it gets no split-off energy."]}, "run_times": {"this_property": ["r²SCAN single point, 2 runs (8 atoms): 6 s (49 k-points) and 10 s (128 k-points) on 4 vCPUs (AMD EPYC).", "r²SCAN single point with band energies, 2 runs (8 atoms, 49 k-points): 8 s (bands at 9 k-points) and 12 s (bands at 35 k-points) on 4 vCPUs (AMD EPYC).", "r²SCAN+SOC single point with band energies (8 atoms, 49 k-points, with a search for the band edges over many further k-points): 16 s on 16 vCPUs (AMD EPYC).", "Together these used 6.7 vCPU-minutes."]}}